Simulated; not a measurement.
{"formula": "Li2TlNpO6", "space_group": "R3", "property": "relaxed structure and formation energy", "method": {"name": "r²SCAN", "program": "dft", "known_error": "On compounds of Pa to Cm in our tests, with or without rVV10, it missed over 50 measured formation enthalpies by 0.07 to 0.08 eV per atom and 147 volumes by 2.2% on average."}, "notes": ["The values with spin–orbit coupling rest on a further run, with no atom moved. All the others leave it out. With Pa to Cm we haven't tested the coupling's effect on the formation energy against measurement, and it can differ much between functionals and between programs.", "The hull is built from a list of measured and predicted phases of these elements, in the same method. Most of those were relaxed by a learned potential and then loosely by DFT, which in a few left the potential's cell as it was.", "In our tests the cohesive energies of Th to Cm missed by up to 1 eV per atom.", "Without spin–orbit coupling, which lowers free atoms of Tl, Pb, Bi and Po, the cohesive energy is too high.", "A label such as Li1 counts that element's sites, in the structure's order.", "The formation energy is relative to bcc Li, hcp Tl, α-Np and O₂ molecules.", "Our list of phases has no other structure of this formula, so none was compared.", "Neptunium has no stable isotope, so this crystal is radioactive.", "Where empty 5f levels set the gap, that in r²SCAN can be far narrower than a hybrid functional's, and we haven't tested it against measurement.", "With spin–orbit coupling a gap in r²SCAN is usually too narrow, so it needn't be nearer the real one than the gap without."], "structure": {"cell": {"a": 5.347, "c": 14.647}, "sites": [["Li", "3a", 0, 0, 0], ["Li", "3a", 0, 0, 0.4819], ["Tl", "3a", 0, 0, 0.2098], ["Np", "3a", 0, 0, 0.7034], ["O", "9b", 0.0074, 0.7047, 0.6199], ["O", "9b", 0.005, 0.3563, 0.4426]], "relaxed_in": "r²SCAN", "before_relaxation": {"source": "a calculated one from the Alexandria database", "space_group": "R3", "cell": {"a": 5.424, "c": 14.836}, "sites": [["Li", "3a", 0, 0, 0], ["Li", "3a", 0, 0, 0.4808], ["Tl", "3a", 0, 0, 0.2087], ["Np", "3a", 0, 0, 0.7023], ["O", "9b", 0.0044, 0.7049, 0.6195], ["O", "9b", 0.0066, 0.36, 0.4414]]}}, "values": {"formation_energy_eV_per_atom": -2.052, "energy_above_hull_meV_per_atom": 90, "cohesive_energy_eV_per_atom": 4.72, "band_gap_eV": 1.17, "gap_is_direct": true, "least_direct_gap_eV": 1.17, "density_g_per_cm3": 7.57, "volume_Å3_per_atom": 12.09, "magnetic_order": "none", "formation_energy_with_spin_orbit_eV_per_atom": -2.083, "band_gap_with_spin_orbit_eV": 0.89, "least_direct_gap_with_spin_orbit_eV": 0.96, "dimensions_of_bonding": 3, "is_polar": true, "nearest_neighbours_Å": {"Li–O": 1.98, "Np–O": 2.01, "Tl–O": 2.22}, "neighbours": {"Li1": "6 O (3 at 1.98 and 3 at 2.37 Å) [LiO₆ octahedron, uneven bonds, angles 78 to 109°]", "Li2": "6 O (3 at 1.98 and 3 at 2.58 Å) [LiO₆ octahedron, uneven bonds, angles 65 to 112°]", "Tl": "6 O (3 at 2.22 and 3 at 2.29 Å) [TlO₆ octahedron, angles 83 to 97°]", "Np": "6 O at 2.01 Å [NpO₆ octahedron, angles 87 to 95°]", "O1": "2 Li at 1.98 and 2.58 Å, 1 Np at 2.01 Å and 1 Tl at 2.22 Å", "O2": "2 Li at 1.98 and 2.37 Å, 1 Np at 2.01 Å and 1 Tl at 2.29 Å"}, "shortest_distances_of_other_pairs_Å": {"Li–Tl": 3.07, "Li–Np": 3.13, "Li–Li": 3.78, "Tl–Np": 3.88}, "lowest_mixture_of_other_formulas": [{"formula": "Li2NpO4", "space_group": "Pnma", "share_of_atoms": 0.7, "formation_energy_eV_per_atom": -2.779, "structure_is_by_analogy": true}, {"formula": "Tl2O3", "space_group": "Ia-3", "share_of_atoms": 0.25, "formation_energy_eV_per_atom": -0.783, "structure_is_from": "the Materials Project"}, {"formula": "O2", "space_group": "C2/m", "share_of_atoms": 0.05, "formation_energy_eV_per_atom": -0.028, "structure_is_from": "the Materials Project"}], "energy_above_that_mixture_meV_per_atom": 90}, "notes_on_the_results": {"notes": ["DFT reaches this structure both by itself and after a learned potential has taken the relaxation's first steps. No distortion of lower symmetry was looked for, except any that an order of spins or orbitals brings, so the crystal may be unstable against one.", "Through its 6 O, Li1 shares a face with 1 Tl, edges with 3 Np, and corners with 6 Li (Li–O–Li 120 to 128°) and 3 Tl. Through its 6 O, Li2 shares a face with 1 Np, edges with 3 Tl, and corners with 6 Li (Li–O–Li 120 to 128°) and 3 Np. Through its 6 O, Tl shares a face with 1 Li, edges with 3 Li, and corners with 3 Li and 6 Np. Through its 6 O, Np shares a face with 1 Li, edges with 3 Li, and corners with 3 Li and 6 Tl.", "No moments survive from a start with parallel spins.", "The band gap is direct, at the zone-boundary point k = (0.5, 0, 0.5). The conduction bands are as low at the zone-boundary point k = (0, 0.5, 1), to within 0.01 eV. Here k is in the reciprocal axes of the conventional cell."]}, "run_times": {"relaxation_and_ground_state": ["The learned potential PET-OMat, first guess at the structure, which DFT may not use (10 atoms): 11 s on 4 vCPUs (AMD EPYC).", "r²SCAN single point, 4 runs (10 atoms): from 8 s (4×4×4 k-mesh) to 38 s (98 k-points, spin-polarised) on 4 vCPUs (Intel Xeon), summing to 1.7 min.", "r²SCAN single point, 2 runs (10 atoms, spin-polarised): 15 s (81 k-points) and 23 s (98 k-points) on 16 vCPUs (Intel Xeon).", "r²SCAN relaxation, 2 runs (10 atoms): 37 s (4×4×4 k-mesh, 5 steps) and 81 s (98 k-points, 10 steps) on 4 vCPUs (Intel Xeon).", "r²SCAN single point with band energies, 3 runs (10 atoms, 98 k-points): from 15 s (bands at 29 k-points) to 25 s (bands at 92 k-points) on 4 vCPUs (Intel Xeon), summing to 57 s.", "r²SCAN+SOC single point with band energies (10 atoms, 4×4×4 k-mesh, bands at 10 k-points): 42 s on 4 vCPUs (Intel Xeon).", "r²SCAN+SOC single point with band energies (10 atoms, 4×4×4 k-mesh, with a search for the band edges over many further k-points): 74 s on 16 vCPUs (Intel Xeon).", "Together these used 52 vCPU-minutes."]}}